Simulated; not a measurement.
{"step": "CH3C(CH2)OH* → CH3C(CH)OH* + H*", "face": "Mo(110)", "about": "Part of a network of reactions for the thermal atomic layer deposition of Mo on itself. The slab was cut from the crystal at rev-vdW-DF2's lattice (a = 3.149 Å), and is 6.7 Å thick, with its lowest 50% of atoms held. In rev-vdW-DF2's tests of this slab with Cl, CO and an adatom, a finer k-mesh than the energies' moved an energy of adsorption by up to 0.03 eV (1.5%), a wider cell (where the site was the same) by 0.02 eV (0.8%), and more held layers by 0.02 eV (0.9%), where the percentages are of those energies' mean size. ", "method": "Plane-wave PAW DFT in our DFT code. rev-vdW-DF2 made the structures and vibrations, from starts that learned potentials proposed, and r²SCAN+rVV10, optB88-vdW and RPBE are single points on those structures. optB88-vdW is close kin to rev-vdW-DF2, so their agreement shows little, and RPBE has no dispersion, so it binds large fragments too weakly. A star marks what is adsorbed. Each fragment is alone in its cell on a clean face, where a film that grows is crowded and rough. Energies are electronic, with no zero-point energy unless they say so. The slab is Mo64, with its lowest 32 atoms held, in a cell of 1.12 nm² by 25 Å, with a dipole correction. Its k-mesh is 2×2 shifted for structures and 3×3 for energies, which are extrapolated from a Gaussian smearing of 0.2 eV. Each energy had a search for lower electronic states. rev-vdW-DF2's also tested for a magnet, and the other methods have spin only where it found one. Wavenumbers are with the slab held still, so by the reduced mass the stretch of a bond to one of its atoms is too low, by up to about half where that atom is much the lighter. Reactants and products are each at their lowest found, and apart, from runs that aren't among those timed here. Free molecules and solids were relaxed in rev-vdW-DF2 too, in cells and meshes of their own, and each method has one cutoff for them and the slab. Atoms count as bonded within 1.22 times the sum of their covalent radii plus 0.1 Å, and hollows of different stacking aren't told apart.", "search": "The learned potential PET-MAD began 18 scans and 40 guesses with the bonds half made, and refined the lowest, which it also tried at 24 other places. Another learned potential climbed from 32 copies of the lowest tops. DFT tried 2 of the lowest paths, and a lower one may exist. Moves between sites and conformers are taken to be faster than the step. One calculator jumped between all these structures, which is the likely cause of any warning on its trajectory's energy.", "known_errors": ["Against 15 barriers of small molecules on Ru, Rh, Ir and NiAl, derived from measurements (three are those of functionals that match molecular beams, one of them RPBE), the mean absolute error was 0.41 eV (46% of the mean size) in rev-vdW-DF2, 0.50 (55%) in r²SCAN+rVV10, 0.35 (39%) in optB88-vdW and 0.16 (18%) in RPBE. On average rev-vdW-DF2 put the 7 from the gas 0.56 eV (77%) too low, the 5 splittings on the surface 0.29 eV (31%) too low and the 3 recombinations 0.28 eV (22%) too high. In rev-vdW-DF2, 29 differences between them of over 0.2 eV (0.87 on average) were 58% off, and 86% had the right sign. So rev-vdW-DF2 missed our pass mark (0.2 eV and 25%, with differences under 50% off and 85% right in sign). RPBE met it. Trends between faces are barely tested. No measured case had a halogen, a precursor or a large ligand, or was on Mo or a silicide.", "A random 162 steps were searched again on PET-MAD alone, about three times as hard and from another seed. In rev-vdW-DF2 its top was over 0.1 eV lower (about 14% of a typical barrier) in 24, and that much higher in 11. Only 10 of the lower ones were converged saddles that lead to the products, and those were at most 0.5 eV lower.", "As a test of the program alone, VASP made r²SCAN+rVV10 single points on the same structures for 1099 steps of smaller fragments without spin. Its barriers differed from our DFT code's by a mean 0.004 eV (0.6% of their mean size), and by at most 0.03."], "outcome": "The top is a saddle that was converged on DFT's forces, with a negative curvature along its mode. DFT relaxations from its two sides gave the structures before and after it. Those could stop at 0.05 eV/Å, so either may be a shelf and no true minimum.", "top_above_the_reactants_eV": {"rev-vdW-DF2": 0.42, "r²SCAN+rVV10": 0.45, "optB88-vdW": 0.45, "RPBE": 0.46, "range": "0.04 eV, 9% of their mean size (0.03 eV without RPBE)"}, "top_above_the_free_molecule_eV": {"rev-vdW-DF2": -1.47, "r²SCAN+rVV10": -1.66, "optB88-vdW": -1.37, "RPBE": -0.24, "range": "1.42 eV, 120% of their mean size (0.29 eV without RPBE)", "signs": "agree"}, "reaction_energy_eV": {"rev-vdW-DF2": -0.57, "r²SCAN+rVV10": -0.62, "optB88-vdW": -0.55, "RPBE": -0.54, "range": "0.08 eV, 14% of their mean size (0.07 eV without RPBE)", "signs": "agree"}, "rates": {"about": "By transition-state theory, at kT/h over the highest in free energy of the top and the two sides, with no tunnelling, diffusion or count of equivalent paths. Where two fragments meet, a constant is per site, and is to be multiplied by both coverages. The adsorbate's atoms vibrate harmonically on a rigid slab, with imaginary modes and those under 50 cm⁻¹ raised to that, which understates the entropy of what is loosely bound.", "°C": [200, 300, 400], "forward": {"rev-vdW-DF2_zero_point_change_to_the_top_eV": -0.16, "rev-vdW-DF2_prefactor_over_the_top_at_300_°C_per_s": "1.4e+13", "log10_rate_constant_per_s": {"rev-vdW-DF2": [10.3, 10.9, 11.3], "r²SCAN+rVV10": [9.9, 10.6, 11.0], "optB88-vdW": [10.0, 10.6, 11.1], "RPBE": [9.9, 10.6, 11.0], "range": [0.4, 0.3, 0.3], "range_without_RPBE": [0.4, 0.3, 0.3]}}, "backward": {"rev-vdW-DF2_zero_point_change_to_the_top_eV": -0.03, "rev-vdW-DF2_prefactor_over_the_top_at_300_°C_per_s": "1.5e+13", "log10_rate_constant_per_s": {"rev-vdW-DF2": [3.0, 4.8, 6.1], "r²SCAN+rVV10": [2.1, 4.1, 5.5], "optB88-vdW": [2.8, 4.7, 6.0], "RPBE": [2.9, 4.7, 6.1], "range": [0.9, 0.7, 0.6], "range_without_RPBE": [0.9, 0.7, 0.6]}}, "from_the_gas": {"about": "Of an ideal gas that is trapped at every collision, and then either leaves or takes this step, on 15 sites a nm².", "collisions_per_site_and_s_at_10_Pa": [11000.0, 9600.0, 8900.0], "log10_chance_per_collision": {"rev-vdW-DF2": [0.0, 0.0, 0.0], "r²SCAN+rVV10": [0.0, 0.0, 0.0], "optB88-vdW": [0.0, 0.0, 0.0], "RPBE": [-0.9, -1.5, -1.9], "range": [0.9, 1.5, 1.9], "range_without_RPBE": [0.0, 0.0, 0.0]}}}, "in_rev-vdW-DF2": {"apart": {"CH3C(CH2)OH*": "C to 3 Mo; H to 1 Mo; C to 1 Mo; O to 1 Mo", "CH3C(CH)OH*": "C to 3 Mo; H to 1 Mo; C to 1 Mo; O to 1 Mo", "H*": "H to 3 Mo"}, "along_the_path": {"before": {"eV_against_the_top_on_the_structures_mesh": -0.4, "parting_C1–H3_Å": 1.16, "bonded": "C to 3 Mo; H to 1 Mo; C to 1 Mo; O to 1 Mo"}, "top": {"eV_against_the_top_on_the_structures_mesh": 0.0, "parting_C1–H3_Å": 1.66, "bonded": "C to 3 Mo; H to 1 Mo; C to 1 Mo; O to 1 Mo"}, "after": {"eV_against_the_top_on_the_structures_mesh": -0.97, "parting_C1–H3_Å": 3.11, "bonded": "C to 3 Mo; H to 3 Mo; C to 1 Mo; O to 1 Mo"}}, "at_the_top": {"bonds_to_the_slab_Å": {"C1–Mo(s)": [2.23, 2.26, 2.28], "H3–Mo(s)": [1.8], "C4–Mo(s)": [2.23], "O9–Mo(s)": [2.2]}, "own_bonds_Å": {"C1–C4": 1.47, "C4–C5": 1.51, "C4–O9": 1.47}, "bader_charge_e": -1.0, "bader_charges_e": {"C1": -0.57, "C4": 0.18, "C5": 0.04, "O9": -1.07}, "work_function_eV": {"clean": 4.84, "with_it": 4.32}, "d_band_centre_of_the_bonded_atoms_when_clean_eV": -0.21, "largest_move_of_a_slab_atom_Å": 0.17, "wavenumbers_cm-1": "843i 108 122 180 217 245 290 310 361 449 470 521 554 719 827 927 977 1002 1104 1164 1224 1351 1416 1427 1588 2667 2900 2989 3024 3440", "structure_Å": "C1 0.00 0.00 1.56; H2 -0.77 0.56 2.17; H3 -0.67 -1.49 1.84; C4 1.36 0.07 2.11; C5 1.66 0.89 3.33; H6 2.75 1.03 3.45; H7 1.28 0.40 4.24; H8 1.20 1.89 3.25; O9 2.01 -1.24 2.23; H10 1.34 -1.90 2.54; Mo(s) -1.32 1.02 0.03; Mo(s) -0.39 -1.61 0.07; Mo(s) 1.43 0.93 0.05; Mo(s) 2.46 -1.67 0.12"}}, "notes": ["No barrier was sought between the gas and its adsorbed state."], "run_times": ["a search for a fragment's poses with the learned potential PET-MAD (74 atoms): 375 s on 16 vCPUs (AMD EPYC).", "a search for a step's saddles with the learned potential PET-MAD (74 atoms): 535 s on 16 vCPUs (Intel Xeon).", "rev-vdW-DF2 search for a saddle and its ends in our DFT code, with the learned potential PET-MAD choosing the steps (74 atoms): 560 s on 16 vCPUs (AMD EPYC).", "rev-vdW-DF2 relaxation of a slab in our DFT code (64 atoms): 29 s on 16 vCPUs (AMD EPYC).", "rev-vdW-DF2 single point on a slab in our DFT code, with a search for lower electronic states, 3 runs (64 to 74 atoms): 20 to 417 s each on 16 vCPUs (AMD EPYC, Intel Xeon).", "r²SCAN+rVV10 single point on a slab in our DFT code, with a search for lower electronic states, 2 runs (64 to 74 atoms): 151 to 166 s each on 16 vCPUs (AMD EPYC).", "optB88-vdW single point on a slab in our DFT code, with a search for lower electronic states, 2 runs (64 to 74 atoms): 41 to 85 s each on 16 vCPUs (AMD EPYC, Intel Xeon).", "RPBE single point on a slab in our DFT code, with a search for lower electronic states, 2 runs (64 to 74 atoms): 45 to 90 s each on 16 vCPUs (AMD EPYC, Intel Xeon).", "searches for saddles and their ends with a learned potential, and not DFT (74 atoms): 15 s on one shared H100.", "rev-vdW-DF2 force constants of an adsorbate by finite differences in our DFT code, 2 runs (74 atoms): 732 to 1,898 s each on 16 vCPUs (AMD EPYC, Intel Xeon)."]}